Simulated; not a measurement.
{"formula": "Rb2PdTe3O12", "space_group": "R-3m", "property": "relaxed structure and formation energy", "method": {"name": "r²SCAN", "program": "our DFT code", "known_error": "On oxides and halides in our tests, it missed measured formation enthalpies by 0.07 eV per atom and volumes by 1% on average. Its competing phases and elements may have used any of our builds. Put on one zero, their energies agreed within 0.13 meV per atom in nine of ten, but about one magnetic run in fifty ended in another state."}, "notes": ["A learned potential took the relaxation's first steps, and DFT finished it. No distortion of lower symmetry was looked for, except any that an order of spins or orbitals brings, so the crystal may be unstable against one.", "The values with spin–orbit coupling rest on a further run, with no atom moved. All the others leave it out. In our tests on six compounds, our DFT code and VASP differed by 0.01 eV per atom on average in the coupling's effect on the formation energy.", "The hull is built from a list of measured and predicted phases of these elements, in the same method. Most of those were relaxed by a learned potential and then loosely by DFT, which in a few left the potential's cell as it was.", "In our tests the cohesive energies of 22 transition metals missed by 0.4 eV per atom on average, and a compound carries its elements' errors in proportion.", "A label such as O1 counts that element's sites, in the structure's order.", "The formation energy is relative to bcc Rb, fcc Pd (ferromagnetic in r²SCAN, unlike the real metal; the moments lower that metal by about 10 meV per Pd atom), trigonal Te and O₂ molecules.", "Our list of phases has no other structure of this formula, so none was compared.", "In our tests on compounds of Rh, Ir, Pd, Pt or Au with oxygen or a halogen, the gap in r²SCAN was typically 30 to 50% narrower than HSE06's, which may itself be too wide."], "structure": {"cell": {"a": 7.22, "c": 17.146}, "sites": [["Rb", "6c", 0, 0, 0.3738], ["Pd", "3a", 0, 0, 0], ["Te", "9d", 0.5, 0, 0.5], ["O", "18h", 0.1309, 0.8691, 0.19], ["O", "18h", 0.137, 0.863, 0.9412]], "relaxed_in": "r²SCAN", "before_relaxation": {"source": "a guess, made by putting other elements into another crystal's structure, and relaxing or resizing it with learned potentials", "space_group": "R-3m", "cell": {"a": 7.246, "c": 17.256}, "sites": [["Rb", "6c", 0, 0, 0.3731], ["Pd", "3a", 0, 0, 0], ["Te", "9d", 0.5, 0, 0.5], ["O", "18h", 0.1311, 0.8689, 0.191], ["O", "18h", 0.1359, 0.8641, 0.9409]]}}, "values": {"formation_energy_eV_per_atom": -1.195, "energy_above_hull_meV_per_atom": 0, "cohesive_energy_eV_per_atom": 3.78, "band_gap_eV": 1.67, "gap_is_direct": false, "least_direct_gap_eV": 1.72, "density_g_per_cm3": 5.48, "volume_Å3_per_atom": 14.33, "magnetic_order": "none", "formation_energy_with_spin_orbit_eV_per_atom": -1.184, "band_gap_with_spin_orbit_eV": 1.63, "least_direct_gap_with_spin_orbit_eV": 1.72, "dimensions_of_bonding": 3, "is_polar": false, "nearest_neighbours_Å": {"Te–O": 1.89, "Pd–O": 1.99, "Rb–O": 2.99}, "neighbours": {"Rb": "6 O (3 at 2.99 and 3 at 3.08 Å) [RbO₆ octahedron; 12 more O at 3.55 to 3.64 Å]", "Pd": "6 O at 1.99 Å [PdO₆ octahedron, angles 83 to 97°]", "Te": "6 O (2 at 1.89 and 4 at 1.94 Å) [TeO₆ octahedron, angles 86 to 94°]", "O1": "2 Te at 1.94 Å (137° apart) and 1 Rb at 3.08 Å", "O2": "1 Te at 1.89 Å, 1 Pd at 1.99 Å (Te–O–Pd 132°) and 1 Rb at 2.99 Å"}, "lowest_mixture_of_other_formulas": [{"formula": "RbTe2O6", "space_group": "C2/m", "share_of_atoms": 0.5, "formation_energy_eV_per_atom": -1.272, "structure_is_by_analogy": true}, {"formula": "Rb2Te2O7", "space_group": "Pbam", "share_of_atoms": 0.306, "formation_energy_eV_per_atom": -1.35, "structure_is_by_analogy": true}, {"formula": "PdO2", "space_group": "Pnnm", "share_of_atoms": 0.167, "formation_energy_eV_per_atom": -0.449, "structure_is_by_analogy": true}, {"formula": "O2", "space_group": "C2/m", "share_of_atoms": 0.028, "formation_energy_eV_per_atom": -0.028, "structure_is_from": "the Materials Project"}], "energy_above_that_mixture_meV_per_atom": -70}, "notes_on_the_results": {"notes": ["Through its 6 O, Pd shares corners with 6 Te. Through its 6 O, Te shares corners with 2 Pd and 4 Te (Te–O–Te 137°). That count leaves out Rb.", "The relaxed crystal is itself among the listed phases, one built by analogy with a form of Rb₂TiTe₃O₁₂.", "No moments survive from a start with parallel spins.", "The band gap is indirect, from Γ to a point near k = (0.38, 0, 0.96). The least direct gap lies at the zone-boundary point k = (0.5, 0, 0.5). Here k is in the reciprocal axes of the conventional cell."]}, "run_times": {"relaxation_and_ground_state": ["The learned potential PET-MAD, first guess at the structure, which DFT may not use (18 atoms): 14 s on 4 vCPUs (Intel Xeon).", "Our DFT code, r²SCAN single point, 3 runs (18 atoms): from 11 s (3×3×3 k-mesh) to 27 s (175 k-points) on 4 vCPUs (Intel Xeon), summing to 58 s.", "Our DFT code, r²SCAN relaxation (18 atoms, 50 k-points, 5 steps): 20 s on 4 vCPUs (Intel Xeon).", "Our DFT code, r²SCAN single point with band energies, 2 runs (18 atoms, 50 k-points): 23 s (bands at 23 k-points) and 24 s (bands at 33 k-points) on 4 vCPUs (Intel Xeon).", "Our DFT code, r²SCAN+SOC single point with band energies (18 atoms, 3×3×3 k-mesh, bands at 10 k-points): 12 s on 16 vCPUs (Intel Xeon).", "Together these used 12 vCPU-minutes."]}}